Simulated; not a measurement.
{"formula": "Sr5Sb3F", "space_group": "I4/mcm", "property": "lattice thermal conductivity", "of": {"temperature_K": 600}, "method": {"name": "the phonons' Boltzmann equation with three-phonon, four-phonon and isotope scattering, and wave-like tunnelling between branches, on forces from r²SCAN+rVV10", "program": "The DFT code, phono3py 4.13 and FourPhonon 1.3, with our own scripts for the force constants", "known_error": "In our test of r²SCAN near 300 K on 7 crystals with such strongly damped phonons, it was typically a factor of 1.4 from the measured value, and mostly too low."}, "notes": ["The crystal is taken as perfectly ordered, and any mixing of its elements on one kind of site, as in a solid solution, would usually lower the conductivity, and greatly if their masses differ widely.", "The conductivity is a mean over directions, for the perfect lattice as it is at 0 K, whether or not that survives to this temperature.", "The force constants were fitted to the forces in 66 randomly displaced supercells, with Born charges found by perturbation theory with r²SCAN.", "The strongest bonds set the cubic forces' share, which says little of a loosely held atom.", "The carriers' medians are weighted by the heat that each mode carries, and that of the free path needn't be the product of the other two. These medians follow whichever modes still carry the heat, so more scattering can raise them.", "Branches are counted from the lowest at each wavevector.", "The phonons' mesh has 490 wavevectors, and a listed mode's share of the heat is that of all its equivalent wavevectors together. The modes nearest Γ also stand for the longer waves that the mesh misses, so their shares, and those of the lowest frequencies, depend on the mesh. The four-phonon rates are sampled at random, so the lifetime and share of a mode that is scattered mostly that way can be far off.", "Tunnelling between branches is in the conductivity, and is left out of the shares of the heat and of the medians.", "An element's sites are numbered in the order in which the structure lists them.", "Wavevectors q are in the reciprocal axes of the conventional cell.", "The values leave out spin–orbit coupling.", "The remaining notes are on the crystal's structure and ground state.", "Without spin–orbit coupling, a narrow gap in r²SCAN+rVV10 of a compound of Sb, Te, Hg or Tl can be too wide as well as too narrow.", "With spin–orbit coupling a gap in r²SCAN+rVV10 is usually too narrow, so it needn't be nearer the real one than the gap without."], "caution": "Some of these results are doubtful; see the notes after them.", "values": {"conductivity_W_per_m_K": 0.54, "conductivity_by_axis_W_per_m_K": {"a": 0.54, "b": 0.54, "c": 0.53}, "isotopically_pure_conductivity_W_per_m_K": 0.54, "conductivity_in_100_nm_grains_W_per_m_K": 0.5, "conductivity_by_axis_within_one_100_nm_grain_W_per_m_K": {"a": 0.51, "b": 0.51, "c": 0.49}, "frequency_below_which_heat_is_carried_in_100_nm_grains_cm-1": {"50%": 44, "90%": 118}, "percent_of_heat_by_the_lowest_three_branches_in_100_nm_grains": 51, "lattice_thermal_diffusivity_mm2_per_s": 0.42, "isochoric_heat_capacity_MJ_per_m3_K": 1.27, "heat_carriers": {"median_free_path_nm": 4.2, "median_speed_km_per_s": 1.8, "median_lifetime_ps": 2.2, "percent_of_heat_capacity_that_carries_half_the_heat": 1.2}, "frequency_below_which_heat_is_carried_cm-1": {"50%": 39, "90%": 115}, "percent_of_heat_by_frequency_cm-1": {"0 to 20": 20, "20 to 40": 31, "40 to 60": 15, "60 to 80": 6, "80 to 100": 12, "100 to 120": 9, "120 to 140": 4, "over 140": 5}, "percent_of_heat_by_branch": {"1": 15, "2": 20, "3": 21, "4": 7, "5": 2, "6": 1, "7 to 54": 34}, "modes_that_carry_the_most_heat": [{"branch": 2, "at": "q = (1/7, 0, 0)", "equivalent_wavevectors": 4, "frequency_cm-1": 14, "speed_km_per_s": 2.6, "lifetime_ps": 20, "percent_of_heat": 4.6}, {"branch": 3, "at": "q = (1/7, 0, 0)", "equivalent_wavevectors": 4, "frequency_cm-1": 20, "speed_km_per_s": 3.7, "lifetime_ps": 8.2, "percent_of_heat": 3.9}, {"branch": 2, "at": "q = (1/7, 0, 1/5)", "equivalent_wavevectors": 8, "frequency_cm-1": 17, "speed_km_per_s": 2.4, "lifetime_ps": 9.6, "percent_of_heat": 3.1}, {"branch": 3, "at": "q = (1/7, 1/7, 0)", "equivalent_wavevectors": 4, "frequency_cm-1": 30, "speed_km_per_s": 3.7, "lifetime_ps": 7.2, "percent_of_heat": 2.9}, {"branch": 3, "at": "q = (1/7, 0, 1/5)", "equivalent_wavevectors": 8, "frequency_cm-1": 27, "speed_km_per_s": 3.5, "lifetime_ps": 3.8, "percent_of_heat": 2.7}, {"branch": 1, "at": "q = (1/7, 0, 1/5)", "equivalent_wavevectors": 8, "frequency_cm-1": 14, "speed_km_per_s": 1.9, "lifetime_ps": 13, "percent_of_heat": 2.6}, {"branch": 3, "at": "q = (0, 0, 1/5)", "equivalent_wavevectors": 2, "frequency_cm-1": 16, "speed_km_per_s": 3.5, "lifetime_ps": 15, "percent_of_heat": 2.6}, {"branch": 1, "at": "q = (1/7, 0, 0)", "equivalent_wavevectors": 4, "frequency_cm-1": 12, "speed_km_per_s": 2.2, "lifetime_ps": 10, "percent_of_heat": 1.8}], "heat_capacity_weighted_anharmonic_linewidth_percent_of_frequency": 6.9, "that_linewidth_without_four_phonon_scattering_percent": 3.6, "cubic_forces_at_classical_thermal_displacements_percent_of_harmonic": 26, "four_phonon_percent_of_heat_carrying_phonons_scattering": 23, "tunnelling_percent_of_conductivity": 39}, "structure": {"cell": {"a": 8.93, "c": 14.608}, "sites": [["Sr", "4c", 0, 0, 0], ["Sr", "16l", 0.1497, 0.6497, 0.1412], ["Sb", "4a", 0, 0, 0.25], ["Sb", "8h", 0.3454, 0.8454, 0], ["F", "4b", 0, 0.5, 0.25]], "relaxed_in": "r²SCAN+rVV10", "starting_structure": "a guess, made by putting other elements into another crystal's structure, and relaxing or resizing it with learned potentials"}, "ground_state": {"method": "r²SCAN+rVV10", "program": "dft", "energy_above_hull_meV_per_atom": 0, "magnetic_order": "none"}, "notes_on_the_results": {"notes": ["The conductivity would be 24% higher without four-phonon scattering, and unchanged in the relaxation-time approximation.", "Our own correction for the longest sound waves, which phono3py's mesh samples poorly, gives 8% of the conductivity.", "The grains' walls are taken to scatter every phonon. The conductivity in grains includes 0.21 W/(m K) of tunnelling, which was calculated again with the walls' scattering added to the modes' widths. The values by axis within one grain include tunnelling.", "Tunnelling isn't calculated again for the mean values without four-phonon scattering and with one isotope of each element, but is held at 0.21 W/(m K).", "By the fitted force constants, the lowest optical mode at Γ is 47 cm⁻¹, with 54% of its kinetic energy on Sb (36% on Sb2 and 18% on Sb1) and 43% on Sr (43% on Sr2); and the lowest mode of the waves that double the cell, at the zone-boundary point q = (0, 0, 1), is 28 cm⁻¹, with 94% of its kinetic energy on Sr (53% on Sr2 and 41% on Sr1). Under 40 cm⁻¹ the fit can be off by tens of cm⁻¹, and can hide a weak instability. A mode can be low because its atoms are heavy, so these shares needn't show which atom is held most loosely.", "At 600 K its phonons are strongly damped. Heat then also shifts their frequencies, which is left out, and can change the value by a third or more.", "A separate calculation of its harmonic spectrum, by frozen waves, found no imaginary mode at its own wavevectors."]}, "run_times": {"this_property": ["Drawing of randomly displaced supercells: 2 s on 4 vCPUs (AMD EPYC).", "r²SCAN+rVV10 single point, 70 runs: from 12 s (90 atoms, 2 k-points) to 91 s (90 atoms, 12 k-points) on 16 vCPUs, summing to 28 min.", "r²SCAN DFPT permittivity and Born charges with their ground state (18 atoms, 75 k-points, further k-points of its own for the field's response): 68 s on 16 vCPUs (AMD EPYC).", "phono3py and FourPhonon, phonon Boltzmann transport with three-phonon scattering and randomly sampled four-phonon processes, after a fit of force constants to given forces (18 atoms, 490 three-phonon q-points): 3.1 min on 16 vCPUs (AMD EPYC).", "Together these used 8.5 vCPU-hours."]}}